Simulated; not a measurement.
{"material": "amorphous Ca₀.₈Al₀.₂O₁.₁ on SiGe", "family": "amorphous insulators on silicon, germanium and other cubic channels", "design": {"channel": "SiGe", "host": "Ca", "guest": "Al", "share": 0.2, "nitrogen": 0}, "what": "one cell of amorphous Ca₀.₈Al₀.₂O₁.₁", "formula": "Al10Ca40O55", "method": "Quenched from the melt with the learned potential PET-MAD, which also gave the vibrations, and relaxed with its cell in r²SCAN (our DFT code). The gap with vibrations is from one snapshot, so its difference from the gap at rest is noisy. A gap is at Γ. It passes over one filled level for every 20 anions, and up to as many empty ones that are spread over fewer than ten atoms. Our DFT code is version 0.2.0, and VASP is version 6.6.1, in our patched build r10. PET-MAD gives forces in two ways, as the gradient of its energy and by a quicker direct prediction, which needn't agree with it. This cell was quenched with the gradient, and the glasses in the method's own check against measurements with the direct forces. The optical permittivity is from r²SCAN in VASP.", "check_against_measurements": {"summary": "This method failed its check, against internal photoemission from one group on 12 channels and photoemission from seven groups on silicon. Between channels, a change in the insulator's conduction edge over the channel's valence edge was 0.68 eV off (root mean square), where 0.5 was allowed and predicting no change gives 0.70. A change of insulator was 0.69 eV off for electrons, against 0.64, and 0.87 for holes, against 0.92. Without silica, both were about twice as far off as predicting no change. Against internal photoemission, the conduction edges of insulators other than silica lay 0.5 eV too low on silicon, on average, and 0.5 eV too high on germanium. Barriers for holes were 0.7 eV too high on average, and Al₂O₃'s and HfO₂'s on silicon 0.9 to 2.3 eV too high. Nine of the alloy channels weren't compared, SiGe among them. The channel's gap, which the barrier for electrons subtracts, is unchecked, as are the density, the permittivity and the bonds.", "properties": {}}, "caveats": ["By our own rule, a cell is partly crystallised if its cations' strongest Bragg peak is over half a perfect crystal's. Glassy ones have 0.15 to 0.4 of it, and some lie between.", "The hybrid's gaps of these glasses can miss those of real films by about 2 eV either way. Silica's is 9.9 eV against a measured 8.9 (Afanas'ev and Stesmans, 2000)."], "quench_ps": 13.8, "partly_crystallised": false, "density_g_cm3": 2.923, "optical_permittivity_zz": 3.131, "gap_ev": {"r2scan": 3.466, "hse06": 4.431, "dielectric_dependent_pbe0": 5.776, "dielectric_dependent_pbe0_with_vibrations": 5.484}, "cations": {"Al": {"anions_around": 4.0, "median_bond_angstrom": 1.774}, "Ca": {"anions_around": 5.25, "median_bond_angstrom": 2.34}}, "largest_force_left_ev_angstrom": 0.025, "structure_from_learned_potential": {"lattice_angstrom": [[11.692, 0.0, 0.0], [0.0, 11.692, 0.0], [0.0, 0.0, 11.692]], "sites_fractional": [["O", 0.0379, 0.1239, 0.0385], ["Ca", 0.5376, 0.3592, 0.7533], ["O", 0.6043, 0.4722, 0.4396], ["Ca", 0.3749, 0.6094, 0.1804], ["O", 0.8161, 0.9518, 0.0137], ["O", 0.2224, 0.7701, 0.8124], ["Ca", 0.7126, 0.2822, 0.3816], ["Ca", 0.8443, 0.7505, 0.08], ["Ca", 0.9498, 0.5142, 0.3633], ["Ca", 0.5245, 0.8528, 0.3186], ["Al", 0.1664, 0.7722, 0.9538], ["Al", 0.2033, 0.4673, 0.349], ["Ca", 0.7372, 0.7914, 0.5827], ["O", 0.0003, 0.4787, 0.8362], ["O", 0.7771, 0.8991, 0.739], ["Ca", 0.1894, 0.1924, 0.4001], ["Ca", 0.0737, 0.5376, 0.0142], ["O", 0.6008, 0.1281, 0.999], ["O", 0.2207, 0.4297, 0.9268], ["Ca", 0.1932, 0.1, 0.8626], ["O", 0.4634, 0.9872, 0.1575], ["O", 0.2593, 0.1881, 0.2228], ["Ca", 0.7215, 0.0341, 0.8613], ["Al", 0.7537, 0.0415, 0.4441], ["Ca", 0.8045, 0.5019, 0.8388], ["O", 0.0141, 0.7665, 0.6624], ["O", 0.1985, 0.9108, 0.0049], ["Ca", 0.0008, 0.9531, 0.9664], ["O", 0.7594, 0.1602, 0.5436], ["Ca", 0.3209, 0.3201, 0.078], ["Ca", 0.613, 0.3258, 0.0626], ["Ca", 0.0045, 0.5787, 0.6515], ["O", 0.7619, 0.1009, 0.3072], ["Ca", 0.8867, 0.7618, 0.8104], ["O", 0.5364, 0.4995, 0.1793], ["O", 0.2834, 0.4484, 0.2223], ["O", 0.8086, 0.6314, 0.6958], ["O", 0.4692, 0.6886, 0.9476], ["Ca", 0.3661, 0.5463, 0.8703], ["Ca", 0.0389, 0.2991, 0.5949], ["Ca", 0.4602, 0.3883, 0.3328], ["O", 0.3544, 0.1356, 0.9789], ["Ca", 0.0508, 0.9512, 0.4082], ["Ca", 0.5201, 0.0994, 0.5504], ["O", 0.3358, 0.0714, 0.4739], ["Ca", 0.4703, 0.0842, 0.8349], ["O", 0.6686, 0.784, 0.2042], ["Al", 0.8637, 0.4511, 0.1285], ["O", 0.628, 0.9543, 0.4526], ["O", 0.0947, 0.257, 0.7942], ["Al", 0.2888, 0.4984, 0.6027], ["O", 0.8641, 0.9435, 0.4812], ["O", 0.5401, 0.9211, 0.8995], ["Ca", 0.6056, 0.5746, 0.0171], ["O", 0.2272, 0.6754, 0.0525], ["O", 0.8035, 0.4135, 0.2618], ["O", 0.4784, 0.2399, 0.1645], ["O", 0.2986, 0.6485, 0.5898], ["O", 0.326, 0.0509, 0.7165], ["O", 0.7485, 0.6762, 0.9311], ["Ca", 0.0907, 0.7361, 0.2042], ["O", 0.2141, 0.8847, 0.5913], ["O", 0.7629, 0.4356, 0.0181], ["O", 0.3063, 0.4464, 0.4607], ["Ca", 0.3918, 0.8536, 0.0008], ["O", 0.1893, 0.868, 0.2999], ["Ca", 0.8079, 0.8183, 0.3358], ["Ca", 0.6408, 0.9364, 0.0797], ["Ca", 0.1887, 0.0166, 0.1704], ["Ca", 0.074, 0.2597, 0.1936], ["O", 0.5324, 0.2267, 0.4154], ["O", 0.0666, 0.9624, 0.7856], ["Al", 0.1304, 0.4009, 0.811], ["Ca", 0.9228, 0.0146, 0.6614], ["O", 0.1637, 0.4474, 0.6692], ["Al", 0.4702, 0.1194, 0.0745], ["O", 0.7234, 0.3695, 0.7049], ["Al", 0.7375, 0.2208, 0.683], ["O", 0.1116, 0.1048, 0.5594], ["O", 0.7942, 0.6568, 0.4275], ["O", 0.5076, 0.421, 0.9291], ["Al", 0.2456, 0.0348, 0.5897], ["Ca", 0.4857, 0.6046, 0.5214], ["O", 0.1346, 0.6032, 0.3482], ["Ca", 0.7533, 0.5077, 0.5624], ["O", 0.8423, 0.1616, 0.7745], ["Ca", 0.8973, 0.0494, 0.1854], ["O", 0.5977, 0.1683, 0.7213], ["O", 0.9467, 0.8628, 0.2199], ["Ca", 0.2502, 0.742, 0.4297], ["O", 0.9292, 0.4416, 0.5404], ["Ca", 0.3716, 0.798, 0.685], ["O", 0.5498, 0.7453, 0.6381], ["O", 0.097, 0.3612, 0.367], ["O", 0.0176, 0.7502, 0.9668], ["Ca", 0.9499, 0.2559, 0.9219], ["Ca", 0.425, 0.1198, 0.3068], ["Al", 0.1276, 0.8437, 0.7127], ["O", 0.427, 0.6977, 0.3513], ["O", 0.4106, 0.4756, 0.6862], ["O", 0.0491, 0.0983, 0.2959], ["Ca", 0.6729, 0.5733, 0.2948], ["O", 0.9832, 0.375, 0.0772], ["O", 0.9271, 0.5887, 0.157], ["Ca", 0.6154, 0.7633, 0.8211]]}, "structure_after_r2scan": {"lattice_angstrom": [[11.615, 0.277, -0.144], [0.277, 11.545, -0.187], [-0.144, -0.187, 11.673]], "sites_fractional": [["O", 0.0314, 0.1294, 0.0363], ["Ca", 0.5471, 0.361, 0.7608], ["O", 0.611, 0.4654, 0.4251], ["Ca", 0.3813, 0.617, 0.1833], ["O", 0.8083, 0.9603, 0.0266], ["O", 0.2324, 0.7624, 0.8204], ["Ca", 0.7073, 0.2783, 0.3845], ["Ca", 0.8317, 0.7591, 0.0773], ["Ca", 0.9423, 0.494, 0.3529], ["Ca", 0.5211, 0.848, 0.3266], ["Al", 0.1764, 0.7753, 0.9604], ["Al", 0.2017, 0.4807, 0.334], ["Ca", 0.7451, 0.7761, 0.58], ["O", 0.0106, 0.5193, 0.8241], ["O", 0.7849, 0.8789, 0.7518], ["Ca", 0.1785, 0.214, 0.4131], ["Ca", 0.0865, 0.5433, 0.0111], ["O", 0.5867, 0.1164, 0.0072], ["O", 0.2235, 0.4362, 0.9128], ["Ca", 0.1785, 0.1117, 0.8729], ["O", 0.4579, 0.9892, 0.1618], ["O", 0.2699, 0.188, 0.2467], ["Ca", 0.708, 0.0221, 0.8672], ["Al", 0.7419, 0.0309, 0.4437], ["Ca", 0.8192, 0.4966, 0.8289], ["O", 0.0238, 0.7674, 0.6556], ["O", 0.2062, 0.9132, 0.0156], ["Ca", 0.9952, 0.9536, 0.9704], ["O", 0.7685, 0.1514, 0.5447], ["Ca", 0.3483, 0.355, 0.0484], ["Ca", 0.6232, 0.3205, 0.0793], ["Ca", 0.0066, 0.5736, 0.6206], ["O", 0.7498, 0.0847, 0.3033], ["Ca", 0.9107, 0.7345, 0.8119], ["O", 0.5413, 0.5032, 0.1662], ["O", 0.2831, 0.4613, 0.2083], ["O", 0.8164, 0.6226, 0.6871], ["O", 0.4809, 0.6897, 0.9184], ["Ca", 0.3529, 0.564, 0.848], ["Ca", 0.9805, 0.2588, 0.622], ["Ca", 0.4558, 0.3845, 0.3267], ["O", 0.3415, 0.1525, 0.99], ["Ca", 0.0447, 0.9666, 0.4041], ["Ca", 0.5036, 0.1078, 0.5636], ["O", 0.3247, 0.0808, 0.4852], ["Ca", 0.4559, 0.105, 0.8389], ["O", 0.6739, 0.7964, 0.2167], ["Al", 0.854, 0.4449, 0.1167], ["O", 0.6067, 0.9683, 0.4557], ["O", 0.0668, 0.2738, 0.8003], ["Al", 0.2898, 0.4943, 0.5971], ["O", 0.8529, 0.9251, 0.4775], ["O", 0.5095, 0.9201, 0.8401], ["Ca", 0.6057, 0.565, 0.0005], ["O", 0.2417, 0.673, 0.0519], ["O", 0.7893, 0.3795, 0.234], ["O", 0.485, 0.2444, 0.1776], ["O", 0.3017, 0.647, 0.6025], ["O", 0.305, 0.0896, 0.7254], ["O", 0.7584, 0.6625, 0.9273], ["Ca", 0.1066, 0.7523, 0.203], ["O", 0.2297, 0.8891, 0.6079], ["O", 0.7682, 0.4071, 0.9931], ["O", 0.3039, 0.4542, 0.4493], ["Ca", 0.4099, 0.8615, 0.9868], ["O", 0.1961, 0.8761, 0.3128], ["Ca", 0.8354, 0.7883, 0.3311], ["Ca", 0.6631, 0.9852, 0.1493], ["Ca", 0.2061, 0.018, 0.1846], ["Ca", 0.1001, 0.2665, 0.1754], ["O", 0.5308, 0.2321, 0.4314], ["O", 0.071, 0.955, 0.7951], ["Al", 0.1245, 0.4113, 0.7994], ["Ca", 0.9199, 0.9814, 0.6664], ["O", 0.1668, 0.4443, 0.66], ["Al", 0.4571, 0.1247, 0.0865], ["O", 0.7354, 0.3582, 0.7035], ["Al", 0.7363, 0.2057, 0.6862], ["O", 0.0931, 0.0991, 0.5604], ["O", 0.8035, 0.6381, 0.4326], ["O", 0.4961, 0.4113, 0.9356], ["Al", 0.2365, 0.0437, 0.5981], ["Ca", 0.4844, 0.5938, 0.5187], ["O", 0.1257, 0.6179, 0.3462], ["Ca", 0.7518, 0.4959, 0.559], ["O", 0.8432, 0.1424, 0.777], ["Ca", 0.9068, 0.0654, 0.1887], ["O", 0.5987, 0.1663, 0.7292], ["O", 0.9549, 0.8742, 0.2216], ["Ca", 0.2498, 0.7464, 0.4454], ["O", 0.9238, 0.4152, 0.5273], ["Ca", 0.3956, 0.8046, 0.7013], ["O", 0.5632, 0.7292, 0.6289], ["O", 0.0984, 0.3773, 0.3356], ["O", 0.0271, 0.7513, 0.9818], ["Ca", 0.9289, 0.2568, 0.9295], ["Ca", 0.4278, 0.1178, 0.3251], ["Al", 0.1401, 0.8376, 0.7165], ["O", 0.4252, 0.6955, 0.3582], ["O", 0.4168, 0.463, 0.6762], ["O", 0.053, 0.1147, 0.2947], ["Ca", 0.6797, 0.5682, 0.2858], ["O", 0.9905, 0.3933, 0.0716], ["O", 0.8669, 0.5893, 0.1734], ["Ca", 0.6325, 0.7592, 0.8105]]}, "run_times": ["r²SCAN and HSE06 on the channel's crystal in our DFT code (8 atoms): 40 s on 16 vCPUs (AMD EPYC).", "melt and quench of the insulator on the channel with PET-MAD, 10 runs (230 atoms): 510 to 1,354 s each on 16 vCPUs (AMD EPYC, Intel Xeon).", "r²SCAN relaxation of the stack in our DFT code, 10 runs (230 atoms): 364 to 640 s each on 16 vCPUs (Intel Xeon).", "melt, quench and vibrations of the glass with PET-MAD, on its energy's gradient, 6 runs (105 atoms): 3,634 to 4,591 s each on 4 vCPUs (AMD EPYC).", "r²SCAN relaxation of the glass in our DFT code, 6 runs (105 atoms): 184 to 454 s each on 16 vCPUs (AMD EPYC, Intel Xeon).", "levels of the glass in our DFT code, once with HSE06 and twice with dielectric-dependent PBE0, 6 runs (105 atoms): 200 to 403 s each on 16 vCPUs (AMD EPYC, Intel Xeon)."]}